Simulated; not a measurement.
{"formula": "AsTe2", "space_group": "Pnma", "property": "one free layer's structure and bands, and the energy to peel it off the crystal", "method": {"name": "r²SCAN+rVV10", "program": "dft", "known_error": "In our tests its exfoliation energies lay within the wide scatter of measurements for three crystals and 35% under the one measurement for a fourth, and of gapless layers only graphene has been compared, whose work function it put 0.3 eV too low."}, "notes": ["The layer's values leave out spin–orbit coupling.", "The layer was relaxed with about 14 Å of vacuum between its images, keeping its symmetry, and wasn't tested for distortions or unstable vibrations. Its cell is converged to about 0.3% by its stress, with any steps made between relaxations in fixed cells.", "The space group and the ground state are the bulk crystal's, as are the sizes of the errors in the later notes, though their warnings about the method hold for the layer too."], "caution": "Some of these results are doubtful; see the notes after them.", "values": {"exfoliation_energy_meV_per_Å2": 29.2, "exfoliation_energy_meV_per_atom": 169, "layer_band_gap_eV": 0.0, "layer_states_at_fermi_level_per_eV_per_atom": 0.34, "layer_work_function_eV": 4.45, "layer_magnetic_order": "none", "layer_thickness_between_outermost_nuclei_Å": 3.33, "layer_strain_when_freed_percent": {"least": -1.7, "greatest": 2.5}, "layer_spacing_in_the_crystal_Å": 5.02, "shortest_contact_between_layers_Å": 3.76}, "structure": {"free_layer": {"layer_group_in_its_standard_setting": "p2_1/m11", "cell": {"a": 4.093, "b": 8.564, "gamma": 90.0}, "columns": ["element", "x", "y", "height_Å"], "atoms": [["As", 0.25, 0.8269, -0.629], ["As", 0.75, 0.173, 0.629], ["Te", 0.75, 0.0456, -1.663], ["Te", 0.25, 0.3792, -0.501], ["Te", 0.75, 0.6208, 0.501], ["Te", 0.25, 0.9544, 1.663]], "relaxed_in": "r²SCAN+rVV10"}, "bulk_crystal": {"cell": {"a": 8.351, "b": 4.165, "c": 10.046}, "sites": [["As", "4c", 0.1619, 0.25, 0.0888], ["Te", "4c", 0.0625, 0.25, 0.8439], ["Te", "4c", 0.127, 0.25, 0.462]], "relaxed_in": "r²SCAN+rVV10", "starting_structure": "a calculated one from the Alexandria database"}}, "ground_state": {"method": "r²SCAN+rVV10", "program": "dft", "energy_above_hull_meV_per_atom": 95, "magnetic_order": "none"}, "notes_on_the_results": {"notes": ["The shortest contact between the crystal's layers is As–Te, which may be partly a chemical bond, unlike those in the van der Waals crystals of our tests.", "The remaining notes are on the crystal's structure and ground state.", "Another structure of this formula, one built by analogy with a form of AsS₂, in space group P2_1, whose strongest bonds, judged by their lengths, form chains, lies 47 meV per atom below the crystal."]}, "run_times": {"this_property": ["r²SCAN+rVV10 single point, 5 runs (12 atoms, 637 k-points): 19 to 73 s each on 16 vCPUs (Intel Xeon), summing to 4.1 min.", "r²SCAN+rVV10 single point, 2 runs (6 atoms, cell with vacuum): 26 s (91 k-points) and 27 s (98 k-points) on 4 vCPUs (Intel Xeon).", "r²SCAN+rVV10 relaxation in a fixed cell, 5 runs (6 atoms, 91 k-points, cell with vacuum): from 17 s (7 steps) to 20 s (6 steps) on 16 vCPUs (Intel Xeon), summing to 91 s.", "r²SCAN+rVV10 single point with band energies (6 atoms, 98 k-points, bands at 140 k-points, cell with vacuum): 17 s on 16 vCPUs (Intel Xeon).", "Together these used 98 vCPU-minutes."]}}